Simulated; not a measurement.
{"property": "core-level binding energies and their shifts (XPS)", "surface": "bare Ru(0001)", "species": "What this step leaves on the surface.", "step": "Further dissociation, on bare Ru(0001): first WCl₅ dissociates at its bond to Cl; and in this step the fragment gives Cl to the face", "equation": "WCl₄* → WCl₃* + Cl*", "notation": "A star marks what is bound to the surface.", "molecules": ["WCl₅, tungsten pentachloride"], "structure_from": "r²SCAN+rVV10 in our DFT code relaxed it, after a search with a learned potential. Nothing here shows that the step occurs, and the product may have lower forms.", "series": ["Core levels after a step on several surfaces: first WCl₅ dissociates at its bond to Cl; and in this step the fragment gives Cl to the face, changing the surface", "Core levels after a step on bare Ru(0001): first MCl₅ dissociates at its bond to Cl; and in this step the fragment gives Cl to the face, changing the central atom M", "Core levels after a step on bare Ru(0001): WCl₅ loses one Cl after another, the first as it arrives from the gas, changing the number of ligands already lost"], "slab": "The slab was cut from the bulk crystal, with 4 atomic layers. The lowest 2 are held at the bulk's places. Here its cell has 64 Ru, W and 5 Cl in all, on 1.01 nm², which makes 0.99 of the added species per nm².", "definition": "A binding energy is the energy that takes one electron out of that atom's core shell, with the other electrons relaxed and the nuclei held, as in the main line of an X-ray photoelectron spectrum (XPS). It counts from the Fermi level. For a shift from a gas, the clean face's work function is added. A shift is this line less the other, so that a positive one is a higher binding energy. Its initial-state part is the change in the depth of the shell's Kohn–Sham level without a hole, and its final-state part is the rest, which is negative where the hole is better screened. Satellites, multiplets and vibrations are left out.", "method": "Plane-wave PAW DFT in VASP 6.6.1, in r²SCAN, RPBE and PBEsol, all on that one structure, with a cutoff of 450 eV, real-space projectors, Gaussian smearing of 0.15 eV, a shifted 3×3 mesh, and the Coulomb kernel cut off across the vacuum. The PAW files are Ru, W_sv_GW and Cl_GW. Each energy is the difference of two self-consistent total energies, with and without the hole (ΔSCF). The hole is spherical and has no spin, and the rest of the core is frozen. The runs have no spin. The electron goes to the Fermi level. Our own classical correction, for a charge and its mirror image with the calculated dipole, takes out the repulsion of the hole's periodic images. Charges are Bader's, from critic2, and count the hole's own. They're only a rough guide to a shift, since a hole makes its atom's basin swell, and the border between two atoms of one element moves easily. So a species' gain of Bader electrons overstates what the hole draws from the slab, most of all where its atom is bonded to the surface. A bond here is a distance within about 0.4 Å of the sum of two covalent radii.", "scale": "The calculation gives only differences, so each functional is made to match one measured line of each element, which no shift depends on: W 4f7/2 at 31.4 eV from the Fermi level in tungsten (as given by the X-Ray Data Booklet); Cl 2p3/2 at 207.39 eV in HCl gas (as given by Beach, 1985); Ru 3d5/2 at 280 eV from the Fermi level in ruthenium (as given by the X-Ray Data Booklet).", "known_errors": "Our lab check was on faces of metals, clean and with atoms or small molecules. r²SCAN missed 19 measured shifts of the substrate's own top atoms by 0.07 eV on average, or 20% of their mean size (RPBE by 0.06 eV and PBEsol by 0.06 eV), and by 0.1 at most, and had the right sign in 15 of the 15 of 0.2 eV or more. It missed 34 binding energies by 0.20 eV on average, or 0.05% (RPBE by 0.26 eV and PBEsol by 0.27 eV), and by 0.7 at most. In a change of those from one species or surface to another it missed by 0.29 eV, or 23% of the changes' mean size. That met our own marks. It had no case like this one, with such a species on this sort of substrate, so these values' errors may be larger. A transition metal's own line in a compound is less sure: r²SCAN missed 6 measured shifts of Ti, Cr, Fe and Co between gases by 0.45 eV on average, or 18% (HSE06 by 0.30 eV). The scale of W is set in a metallic crystal, and carries over to other materials less well. On such scales r²SCAN's binding energies of gases were off from measurements by -0.1 to +0.1 eV for Sn, -1.2 to -0.3 eV for Ti, -1.1 to -0.3 eV for Cr, +0.3 to +0.4 eV for Fe and +0.2 to +0.9 eV for Co (at most 0.3%), and no other element was tested. A distance between such a line and another element's has that error too, and shifts between like compounds should be surer. On the molecules by which we chose the PAW files, r²SCAN's shifts differed on average from those of all-electron PySCF, whose whole core relaxes, by 0.07 eV for W (1%; 4 molecules; 0.03 eV in the final-state part alone), 0.09 eV for Cl (3%; 7 molecules; 0.03 eV in the final-state part alone) and 0.34 eV for Ru (5%; 3 molecules; 0.07 eV in the final-state part alone). In tests on Al, Cu or Ru, a line moved by 0.02 eV on average and 0.07 at most with the holes twice as far apart, at the same coverage (6 holes, in PBEsol); by 0.01 eV on average and 0.02 at most with a finer k-mesh (6 holes, in PBEsol); by 0.04 eV on average and 0.14 at most with a cutoff of 600 eV and exact projectors (6 holes, in r²SCAN). At the top of a tall species the holes' distance moved one by 0.11 eV. No thicker slab of a metal was tested. No shift of a surface species from a free molecule was checked against measurements, and such a one also has the error of the face's vacuum level. The lines are for this coverage, and include the field of the species in the other cells. In three PBEsol tests outside metals, a quarter of the coverage moved a line by 0.14 to 0.37 eV, or 14 to 27% of the species' change to the vacuum level. A line also depends on its structure: bonds 0.02 Å shorter moved one molecule's Hf 4f by 0.22 eV.", "substrate": {"about": "Its own lines are of a hole in a supercell of 96 atoms of the bulk crystal, at the slab's calculated lattice. The scales' crystals have lattices of their own, so even a pure metal's line can differ a little from the one that sets its scale.", "binding_energy_eV": {"Ru 3d5/2": {"r²SCAN": 279.99, "RPBE": 280.0, "PBEsol": 279.99}}, "clean_face's_work_function_eV": {"r²SCAN": 5.05, "RPBE": 4.87, "PBEsol": 5.17}, "work_function_with_the_species_in_r²SCAN_eV": 5.24}, "lines": [{"line": "W 4f7/2", "atom": "W1", "which_is": "W in Cl3W, bonded to 3 Cl, and to 4 Ru of the surface", "atoms_like_it_with_itself": 1, "bond_lengths_ang": {"Cl": [2.32, 2.34, 2.57], "surface Ru": [2.32, 2.43, 2.98, 3.02]}, "height_over_the_clean_face's_outermost_heavy_atom_ang": 1.9, "binding_energy_eV": {"r²SCAN": 32.02, "RPBE": 31.95, "PBEsol": 31.94}, "shifts": [{"from": "free WF6's W bonded to 6 F", "eV": {"r²SCAN": -8.81, "RPBE": -8.36, "PBEsol": -8.06}, "initial-state_part_in_r²SCAN_eV": -4.41, "final-state_part_in_r²SCAN_eV": -4.4}], "in_r²SCAN": {"bader_charge_without_and_with_the_hole_e": [1.35, 0.91], "species'_gain_of_bader_electrons_with_the_hole": 1.3, "correction_for_the_hole's_images_already_included_eV": 0.0}}, {"line": "Cl 2p3/2", "atom": "Cl2", "which_is": "Cl, bonded to 3 Ru of the surface", "atoms_like_it_with_itself": 2, "bond_lengths_ang": {"surface Ru": [2.47, 2.48, 2.49]}, "height_over_the_clean_face's_outermost_heavy_atom_ang": 1.9, "binding_energy_eV": {"r²SCAN": 198.84, "RPBE": 198.92, "PBEsol": 198.98}, "shifts": [{"from": "free HCl's Cl bonded to H", "eV": {"r²SCAN": -3.5, "RPBE": -3.61, "PBEsol": -3.23}, "initial-state_part_in_r²SCAN_eV": 0.99, "final-state_part_in_r²SCAN_eV": -4.49}], "in_r²SCAN": {"bader_charge_without_and_with_the_hole_e": [-0.46, -0.02], "species'_gain_of_bader_electrons_with_the_hole": 0.65, "range_of_the_like_atoms'_initial-state_shifts_from_this_one_eV": [0.0, 0.05], "correction_for_the_hole's_images_already_included_eV": 0.0}}, {"line": "Cl 2p3/2", "atom": "Cl3", "which_is": "Cl in Cl3W, bonded to W, and to 2 Ru of the surface", "atoms_like_it_with_itself": 1, "bond_lengths_ang": {"W": [2.57], "surface Ru": [2.47, 2.53]}, "height_over_the_clean_face's_outermost_heavy_atom_ang": 2.1, "binding_energy_eV": {"r²SCAN": 199.0, "RPBE": 199.06, "PBEsol": 199.12}, "shifts": [{"from": "free HCl's Cl bonded to H", "eV": {"r²SCAN": -3.34, "RPBE": -3.46, "PBEsol": -3.1}, "initial-state_part_in_r²SCAN_eV": 1.2, "final-state_part_in_r²SCAN_eV": -4.54}], "in_r²SCAN": {"bader_charge_without_and_with_the_hole_e": [-0.5, -0.05], "species'_gain_of_bader_electrons_with_the_hole": 0.72, "correction_for_the_hole's_images_already_included_eV": 0.0}}, {"line": "Cl 2p3/2", "atom": "Cl4", "which_is": "Cl in Cl3W, bonded to W, and to Ru of the surface", "atoms_like_it_with_itself": 1, "bond_lengths_ang": {"W": [2.34], "surface Ru": [2.49]}, "height_over_the_clean_face's_outermost_heavy_atom_ang": 2.6, "binding_energy_eV": {"r²SCAN": 198.95, "RPBE": 199.0, "PBEsol": 199.02}, "shifts": [{"from": "free HCl's Cl bonded to H", "eV": {"r²SCAN": -3.39, "RPBE": -3.52, "PBEsol": -3.19}, "initial-state_part_in_r²SCAN_eV": 0.9, "final-state_part_in_r²SCAN_eV": -4.29}], "in_r²SCAN": {"bader_charge_without_and_with_the_hole_e": [-0.51, -0.02], "species'_gain_of_bader_electrons_with_the_hole": 0.76, "correction_for_the_hole's_images_already_included_eV": -0.01}}, {"line": "Cl 2p3/2", "atom": "Cl5", "which_is": "Cl in Cl3W, bonded to W", "atoms_like_it_with_itself": 1, "bond_lengths_ang": {"W": [2.32]}, "height_over_the_clean_face's_outermost_heavy_atom_ang": 3.8, "binding_energy_eV": {"r²SCAN": 197.89, "RPBE": 197.98, "PBEsol": 197.98}, "shifts": [{"from": "free HCl's Cl bonded to H", "eV": {"r²SCAN": -4.45, "RPBE": -4.54, "PBEsol": -4.23}, "initial-state_part_in_r²SCAN_eV": -0.51, "final-state_part_in_r²SCAN_eV": -3.94}], "in_r²SCAN": {"bader_charge_without_and_with_the_hole_e": [-0.55, 0.01], "species'_gain_of_bader_electrons_with_the_hole": 0.88, "correction_for_the_hole's_images_already_included_eV": -0.07}}, {"line": "Ru 3d5/2", "atom": "Ru6", "which_is": "surface Ru bonded to 9 Ru, and to Cl and W of the species", "atoms_like_it_with_itself": 2, "bond_lengths_ang": {"Ru": "2.59 to 2.84", "species Cl": [2.47], "species W": [3.02]}, "height_over_the_clean_face's_outermost_heavy_atom_ang": 0.1, "binding_energy_eV": {"r²SCAN": 279.69, "RPBE": 279.71, "PBEsol": 279.73}, "shifts": [{"from": "the substrate's own line", "eV": {"r²SCAN": -0.31, "RPBE": -0.29, "PBEsol": -0.26}, "initial-state_part_in_r²SCAN_eV": -0.25, "final-state_part_in_r²SCAN_eV": -0.06}], "in_r²SCAN": {"bader_charge_without_and_with_the_hole_e": [0.06, -0.22], "range_of_the_like_atoms'_initial-state_shifts_from_this_one_eV": [0.0, 0.08], "correction_for_the_hole's_images_already_included_eV": 0.0}}, {"line": "Ru 3d5/2", "atom": "Ru7", "which_is": "surface Ru bonded to 9 Ru, and to Cl of the species", "atoms_like_it_with_itself": 7, "bond_lengths_ang": {"Ru": "2.56 to 2.73", "species Cl": [2.47]}, "height_over_the_clean_face's_outermost_heavy_atom_ang": 0.0, "binding_energy_eV": {"r²SCAN": 279.7, "RPBE": 279.71, "PBEsol": 279.73}, "shifts": [{"from": "the substrate's own line", "eV": {"r²SCAN": -0.29, "RPBE": -0.28, "PBEsol": -0.26}, "initial-state_part_in_r²SCAN_eV": -0.25, "final-state_part_in_r²SCAN_eV": -0.04}], "in_r²SCAN": {"bader_charge_without_and_with_the_hole_e": [0.08, -0.2], "range_of_the_like_atoms'_initial-state_shifts_from_this_one_eV": [-0.07, 0.06], "correction_for_the_hole's_images_already_included_eV": 0.0}}, {"line": "Ru 3d5/2", "atom": "Ru8", "which_is": "surface Ru bonded to 9 Ru, and to W of the species", "atoms_like_it_with_itself": 2, "bond_lengths_ang": {"Ru": "2.55 to 2.92", "species W": [2.43]}, "height_over_the_clean_face's_outermost_heavy_atom_ang": 0.0, "binding_energy_eV": {"r²SCAN": 279.74, "RPBE": 279.74, "PBEsol": 279.73}, "shifts": [{"from": "the substrate's own line", "eV": {"r²SCAN": -0.26, "RPBE": -0.26, "PBEsol": -0.26}, "initial-state_part_in_r²SCAN_eV": -0.3, "final-state_part_in_r²SCAN_eV": 0.04}], "in_r²SCAN": {"bader_charge_without_and_with_the_hole_e": [-0.14, -0.43], "range_of_the_like_atoms'_initial-state_shifts_from_this_one_eV": [0.0, 0.1], "correction_for_the_hole's_images_already_included_eV": 0.0}}], "agreement_of_the_functionals": {"shifts_whose_sign_they_agree_on": 8, "shifts_whose_sign_they_disagree_on": 0, "their_mean_span": "0.28 eV, or 9% of the shifts' mean size"}, "clean_face's_top_atoms'_binding_energies_in_r²SCAN_eV": ["Ru bonded to 9 Ru, 0.0 Å deep: 279.65", "Ru bonded to 12 Ru, 2.0 Å deep: 280.16"], "structure": {"about": "In Å, with z along the outward normal. The atoms with lines are numbered, and the rest of the species and the slab's nearest atoms follow.", "cell_ang": [[10.788, 0.0, 0.0], [-5.394, 9.343, 0.0], [0.0, 0.0, 21.0]], "atoms": ["W1 0.00 0.00 0.00", "Cl2 1.38 6.23 0.01", "Cl3 1.34 2.18 0.22", "Cl4 -0.06 -2.24 0.66", "Cl5 -0.95 0.85 1.93", "Ru6 0.04 2.37 -1.86", "Ru7 -1.31 9.35 -1.91", "Ru8 1.52 -0.05 -1.89", "Cl 0.03 10.14 0.01", "Ru -1.40 0.00 -1.84", "Ru 1.39 4.70 -1.93", "Ru 0.04 11.69 -1.91", "Ru 0.04 6.99 -1.94", "Ru 2.72 7.01 -1.93", "Ru 1.39 9.38 -1.91", "Ru 0.06 -2.36 -1.82", "Ru 2.71 2.36 -1.90", "Ru 1.38 -1.55 -3.95", "Ru -1.32 7.80 -3.96", "Ru -1.30 3.11 -3.96", "Ru 1.39 3.11 -3.96", "Ru 2.76 0.80 -4.01", "Ru 0.05 10.13 -4.00", "Ru 2.75 -2.36 -1.92", "Ru 0.03 0.79 -3.98", "Ru -1.34 4.66 -1.93", "Ru -2.64 2.37 -1.94"]}, "run_times": ["the ground state of a slab in VASP, in PBEsol and then RPBE and then r²SCAN (70 atoms): 1,932 s on 16 vCPUs (AMD EPYC).", "a core hole of a slab in VASP, in PBEsol and then RPBE and then r²SCAN, 8 runs (70 atoms): 1,376 to 6,776 s each on 16 vCPUs (AMD EPYC, Intel Xeon)."]}